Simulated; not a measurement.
{"formula": "Hf2Zr2C3O", "space_group": "R-3m", "property": "relaxed structure and formation energy", "method": {"name": "r²SCAN", "program": "dft", "known_error": "On alloys and other crystals with few anions or none in our tests, it missed measured formation enthalpies by 0.05 eV per atom and volumes by 1.5% on average. Its competing phases and elements may have used any of our builds. Put on one zero, their energies agreed within 0.13 meV per atom in nine of ten, but about one magnetic run in fifty ended in another state."}, "notes": ["A learned potential took the relaxation's first steps, and DFT finished it. No distortion of lower symmetry was looked for, except any that an order of spins or orbitals brings, so the crystal may be unstable against one.", "The values with spin–orbit coupling rest on a further run, with no atom moved. All the others leave it out.", "The hull is built from a list of measured and predicted phases of these elements, in the same method. Most of those were relaxed by a learned potential and then loosely by DFT, which in a few left the potential's cell as it was.", "In our tests the cohesive energies of 22 transition metals missed by 0.4 eV per atom on average, and a compound carries its elements' errors in proportion.", "The states at the Fermi level are averaged over about 0.1 eV.", "A label such as C1 counts that element's sites, in the structure's order.", "Our list of phases has no other structure of this formula, so none was compared."], "values": {"formation_energy_eV_per_atom": -1.522, "energy_above_hull_meV_per_atom": 34, "cohesive_energy_eV_per_atom": 7.75, "band_gap_eV": 0.0, "states_at_fermi_level_per_eV_per_atom": 0.3, "unenhanced_sommerfeld_coefficient_mJ_per_K2_per_mol_of_atoms": 0.71, "density_g_per_cm3": 9.75, "volume_Å3_per_atom": 12.59, "magnetic_order": "none", "formation_energy_with_spin_orbit_eV_per_atom": -1.521, "band_gap_with_spin_orbit_eV": 0.0, "states_at_fermi_level_with_spin_orbit_per_eV_per_atom": 0.3, "dimensions_of_bonding": 3, "is_polar": false, "nearest_neighbours_Å": {"Zr–C": 2.25, "Hf–C": 2.3, "Zr–O": 2.39}, "neighbours": {"Hf": "6 C (3 at 2.30 and 3 at 2.37 Å) [HfC₆ octahedron]", "Zr": "3 C at 2.25 Å and 3 O at 2.39 Å [ZrC₃O₃ octahedron, angles 87 to 94°]", "C1": "6 Hf at 2.30 Å", "C2": "3 Zr at 2.25 Å and 3 Hf at 2.37 Å", "O": "6 Zr at 2.39 Å"}, "shortest_distances_of_other_pairs_Å": {"Hf–Hf": 3.22, "Hf–Zr": 3.23, "Zr–Zr": 3.29}, "lowest_mixture_of_other_formulas": [{"formula": "Hf6C5O", "space_group": "C2/m", "share_of_atoms": 0.5, "formation_energy_eV_per_atom": -1.422, "structure_is_from": "Alexandria"}, {"formula": "Zr3C2O", "space_group": "C2/m", "share_of_atoms": 0.5, "formation_energy_eV_per_atom": -1.69, "structure_is_by_analogy": true}], "energy_above_that_mixture_meV_per_atom": 34}, "structure": {"cell": {"a": 3.294, "c": 32.158}, "sites": [["Hf", "6c", 0, 0, 0.3737], ["Zr", "6c", 0, 0, 0.1215], ["C", "3a", 0, 0, 0], ["C", "6c", 0, 0, 0.249], ["O", "3b", 0, 0, 0.5]], "relaxed_in": "r²SCAN", "before_relaxation": {"source": "a calculated one, made by putting other elements into a structure from the Materials Project or the Crystallography Open Database and relaxing it with the learned potential PET-OMat", "space_group": "R-3m", "cell": {"a": 3.296, "c": 32.316}, "sites": [["Hf", "6c", 0, 0, 0.3738], ["Zr", "6c", 0, 0, 0.1211], ["C", "3a", 0, 0, 0], ["C", "6c", 0, 0, 0.2496], ["O", "3b", 0, 0, 0.5]]}}, "notes_on_the_results": {"notes": ["Through its 6 C, Hf shares edges with 9 Hf and 3 Zr, and corners with 3 Hf (Hf–C–Hf 180°) and 3 Zr. Through its 3 C and 3 O, Zr shares edges with 3 Hf and 9 Zr, and corners with 3 Hf and 3 Zr (Zr–O–Zr 180°).", "The formation energy is relative to hcp Hf, ω-Zr (lower in r²SCAN than its usual form), graphite and O₂ molecules.", "No lower state came from starting with parallel spins."]}, "run_times": {"relaxation_and_ground_state": ["The learned potential PET-MAD, first guess at the structure, which DFT may not use (8 atoms): 14 s on 4 vCPUs (Intel Xeon).", "r²SCAN single point, 5 runs (8 atoms): from 8 s (98 k-points, spin-polarised) to 21 s (1,024 k-points) on 4 vCPUs (Intel Xeon), summing to 69 s.", "r²SCAN relaxation (8 atoms, 432 k-points, 5 steps): 26 s on 4 vCPUs (Intel Xeon Platinum 8375C).", "r²SCAN single point with band energies (8 atoms, 432 k-points, bands at 208 k-points): 16 s on 4 vCPUs (Intel Xeon 6975P-C).", "r²SCAN single point with density of states (8 atoms, 196 k-points, 1,568-point k-mesh for the density of states): 23 s on 4 vCPUs (Intel Xeon Platinum 8375C).", "r²SCAN+SOC single point with density of states (8 atoms, 196 k-points, 1,568-point k-mesh for the density of states): 13 s on 16 vCPUs (Intel Xeon).", "Together these used 13 vCPU-minutes."]}}